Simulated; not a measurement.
{"formula": "Gd2CuO4", "space_group": "I4/mmm", "property": "vacancy", "of": {"defect": "Gd vacancy", "charge": 0}, "method": {"name": "r²SCAN supercell, relaxed in a fixed cell", "program": "dft", "known_error": "In 25 pure metals the vacancy's energy was 0.3 eV from the measured one on average and up to 1.1 eV off, and five vacancies other than O's in compounds with a gap were 0.2 to 1.1 eV too low; no alloy or metallic compound was checked, and of magnetic compounds only two oxides, whose O vacancies were 0.3 and 0.9 eV too high."}, "notes": ["It is in an antiferromagnetic supercell of 84 atoms that repeats every 11.0 Å.", "In the compound the chemical potential of Gd is at most its element's, and wherever it is lower, the vacancy costs less by as much.", "Only the neutral defect was calculated, though in a crystal with a gap a charged one may cost less.", "The remaining notes are on the crystal's structure and ground state.", "r²SCAN can choose the wrong magnetic order, or give one to a crystal that really has none."], "caution": "The crystal's structure or ground state is in some doubt; see the notes after the results.", "values": {"formation_energy_with_its_atom_put_in_its_element_eV": 12.73, "the_same_with_no_atom_moved_eV": 14.33, "element_as": "ferromagnetic hcp Gd (space group P6_3/mmc)", "change_of_net_moment_muB": 6.0}, "structure": {"cell": {"a": 3.88, "c": 11.863}, "sites": [["Gd", "4e", 0, 0, 0.35], ["Cu", "2a", 0, 0, 0], ["O", "4c", 0, 0.5, 0], ["O", "4d", 0, 0.5, 0.25]], "relaxed_in": "r²SCAN", "starting_structure": "a calculated one from the Materials Project"}, "ground_state": {"method": "r²SCAN", "program": "dft", "energy_above_hull_meV_per_atom": 3, "magnetic_order": "antiferromagnetic"}, "notes_on_the_results": {"notes": ["Relaxing moves the nearest atoms: 8 O by between 0.57 Å inwards and 0.21 Å outwards. The distances that shorten by 0.4 Å or more, to under 3.6 Å, are 1 O–O from 2.74 to 1.34 Å and 4 O–O from 3.88 to 3.45 Å.", "The crystal's gap in r²SCAN is 0.31 eV, and the vacancy leaves no level deep in it, and no free electrons or holes.", "A learned potential (PET-OMat) finds the crystal itself ready to distort, which may be its own error, so DFT started from the undistorted crystal. There was no general search for other minima, and one may be lower. Four further starting structures for DFT had a new bond between two of the vacancy's anions. One of those gave the lowest form. Also relaxed: the same site from the undistorted crystal, 0.34 eV higher (its largest move is O's 0.17 Å); the same site from a starting structure with bonded anions, 0.52 eV higher (its largest move is O's 0.17 Å); the same site from a starting structure with bonded anions, 0.69 eV higher (its largest move is O's 1.97 Å and its shortest new contact is O–O at 1.45 Å).", "The remaining notes are on the crystal's structure and ground state.", "Without a U, the gap in r²SCAN of a compound with moments on an open d shell can be several times too narrow."]}, "run_times": {"this_property": ["The learned potential PET-OMat, relaxations of a supercell with a vacancy (83 atoms, 1 defect position): 42 s on 16 vCPUs (AMD EPYC).", "r²SCAN relaxation in a fixed cell, 6 runs (16 k-points, spin-polarised): from 4.3 min (84 atoms, 5 steps) to 16 min (83 atoms, 17 steps) on 16 vCPUs (AMD EPYC), summing to 47 min.", "r²SCAN single point, 6 runs (spin-polarised): from 13 s (14 atoms, 288 k-points) to 6.2 min (83 atoms, 48 k-points) on 16 vCPUs (AMD EPYC), summing to 17 min.", "r²SCAN single point (14 atoms, 96 k-points, spin-polarised): 10 s on 4 vCPUs (AMD EPYC).", "Together these used 17 vCPU-hours.", "Its runs, timed or not, include those on the perfect crystal, but not any shared ones behind its element's energy."]}}